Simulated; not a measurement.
{"material": "amorphous P₀.₆Sc₀.₄O₂.₁ on GaN", "family": "amorphous insulators on GaN and silicon carbide", "design": {"channel": "GaN", "host": "P", "guest": "Sc", "share": 0.4, "nitrogen": 0}, "what": "one periodic stack of amorphous P₀.₆Sc₀.₄O₂.₁ and GaN(0001), with two interfaces", "formula": "Ga120Sc15H18N120O89P23", "method": "Quenched from the melt with the learned potential PET-MAD, and partly relaxed in r²SCAN with the channel's inner planes held. The barriers use this stack's line-up, HSE06 edges for the channel, and dielectric-dependent PBE0 edges for the vibrating glass. The channel is two mirrored halves, whose backs are capped with hydrogen and face each other across a gap.", "check_against_measurements": {"summary": "Barriers for holes were compared with 18 photoemission values from three groups, mostly of simple oxides on GaN. A change of insulator within one group's values was 0.63 eV off, against 1.03 eV for predicting no change, but among the metal oxides alone it was hardly better than predicting no change. Barriers for electrons failed the same check (1.6 eV off, no better than no change), and oxynitrides, the interface's own dipole and the other properties are unchecked.", "properties": {"barrier for holes": {"bar": "missed, with an error in a change of 0.63 eV, where 0.5 was allowed and predicting no change gives 1.03", "least_change_taken_as_resolved": "0.65 eV"}}, "failed": {"barrier for electrons": "an error in a change of 1.63 eV, against a bar of 0.50 and 1.60 for predicting no change"}}, "known_limit": "Against 12 measured cases on GaN and SiC, ten of this method's conduction edges were within about 0.8 eV, as often high as low. MgO's was about 3 eV too low, and that of an oxide of Al and Ti 1.5 eV too high. So a change in the barrier for electrons between insulators was no better than predicting none.", "caveats": ["By our own rule, a cell is partly crystallised if its cations' strongest Bragg peak is over half a perfect crystal's. Glassy ones have 0.15 to 0.4 of it, and some lie between.", "The hybrid's gaps of these glasses can miss those of real films by about 2 eV either way. Silica's is 9.9 eV against a measured 8.9 (Afanas'ev and Stesmans, 2000), and MgO's barriers on GaN are 2.3 eV for holes and 0.1 for electrons, against a measured 1.2 and 2.8 (Supardan and colleagues, 2019)."], "quench_ps": 13.8, "partly_crystallised": false, "strongest_bragg_peak_of_the_cations": 0.192, "barriers_ev": {"electrons": 4.522, "holes": 0.954}, "r2scan_gap_at_one_k_point_ev": 1.616, "largest_force_left_ev_angstrom": 0.1, "structure_from_learned_potential": {"lattice_angstrom": [[9.567, 5.524, 0.0], [-9.567, 5.524, 0.0], [0.0, 0.0, 49.841]], "sites_fractional": [["Ga", 0.0079, 0.5028, 0.5612], ["Ga", 0.1684, 0.8301, 0.563], ["Ga", 0.9991, 0.9984, 0.5576], ["Ga", 0.1681, 0.3319, 0.5644], ["Ga", 0.3493, 0.6742, 0.566], ["Ga", 0.3393, 0.1724, 0.56], ["Ga", 0.5097, 0.5178, 0.5659], ["Ga", 0.6558, 0.8205, 0.5633], ["Ga", 0.509, 0.0048, 0.562], ["Ga", 0.6678, 0.3357, 0.561], ["Ga", 0.836, 0.6641, 0.5634], ["Ga", 0.8354, 0.172, 0.5602], ["N", 0.1753, 0.6698, 0.5496], ["N", 0.3361, 0.0002, 0.5517], ["N", 0.1664, 0.1657, 0.55], ["N", 0.3335, 0.4991, 0.5524], ["N", 0.5018, 0.8386, 0.5489], ["N", 0.5038, 0.3427, 0.5491], ["N", 0.6759, 0.6681, 0.5489], ["N", 0.8289, 0.9959, 0.5519], ["N", 0.6688, 0.171, 0.5483], ["N", 0.8385, 0.499, 0.55], ["N", 0.0042, 0.8344, 0.5503], ["N", 0.0059, 0.334, 0.5498], ["Ga", 0.1689, 0.6673, 0.511], ["Ga", 0.3337, 0.9991, 0.5111], ["Ga", 0.1676, 0.1682, 0.5101], ["Ga", 0.3342, 0.5007, 0.5122], ["Ga", 0.4991, 0.833, 0.5106], ["Ga", 0.5015, 0.3364, 0.5106], ["Ga", 0.6671, 0.6657, 0.5107], ["Ga", 0.8306, 0.9983, 0.5106], ["Ga", 0.666, 0.1672, 0.5098], ["Ga", 0.8339, 0.4999, 0.5107], ["Ga", 0.0003, 0.8315, 0.5104], ["Ga", 0.0017, 0.3343, 0.5105], ["N", 0.0, 0.5, 0.498], ["N", 0.1667, 0.8333, 0.498], ["N", 0.0, 0.0, 0.498], ["N", 0.1667, 0.3333, 0.498], ["N", 0.3333, 0.6667, 0.498], ["N", 0.3333, 0.1667, 0.498], ["N", 0.5, 0.5, 0.498], ["N", 0.6667, 0.8333, 0.498], ["N", 0.5, 0.0, 0.498], ["N", 0.6667, 0.3333, 0.498], ["N", 0.8333, 0.6667, 0.498], ["N", 0.8333, 0.1667, 0.498], ["Ga", 0.0, 0.5, 0.4587], ["Ga", 0.1667, 0.8333, 0.4587], ["Ga", 0.0, 0.0, 0.4587], ["Ga", 0.1667, 0.3333, 0.4587], ["Ga", 0.3333, 0.6667, 0.4587], ["Ga", 0.3333, 0.1667, 0.4587], ["Ga", 0.5, 0.5, 0.4587], ["Ga", 0.6667, 0.8333, 0.4587], ["Ga", 0.5, 0.0, 0.4587], ["Ga", 0.6667, 0.3333, 0.4587], ["Ga", 0.8333, 0.6667, 0.4587], ["Ga", 0.8333, 0.1667, 0.4587], ["N", 0.1667, 0.6667, 0.4459], ["N", 0.3333, 1.0, 0.4459], ["N", 0.1667, 0.1667, 0.4459], ["N", 0.3333, 0.5, 0.4459], ["N", 0.5, 0.8333, 0.4459], ["N", 0.5, 0.3333, 0.4459], ["N", 0.6667, 0.6667, 0.4459], ["N", 0.8333, 1.0, 0.4459], ["N", 0.6667, 0.1667, 0.4459], ["N", 0.8333, 0.5, 0.4459], ["N", 0.0, 0.8333, 0.4459], ["N", 1.0, 0.3333, 0.4459], ["Ga", 0.1667, 0.6667, 0.4066], ["Ga", 0.3333, 1.0, 0.4066], ["Ga", 0.1667, 0.1667, 0.4066], ["Ga", 0.3333, 0.5, 0.4066], ["Ga", 0.5, 0.8333, 0.4066], ["Ga", 0.5, 0.3333, 0.4066], ["Ga", 0.6667, 0.6667, 0.4066], ["Ga", 0.8333, 1.0, 0.4066], ["Ga", 0.6667, 0.1667, 0.4066], ["Ga", 0.8333, 0.5, 0.4066], ["Ga", 0.0, 0.8333, 0.4066], ["Ga", 1.0, 0.3333, 0.4066], ["N", 0.0, 0.5, 0.3938], ["N", 0.1667, 0.8333, 0.3938], ["N", 0.0, 0.0, 0.3938], ["N", 0.1667, 0.3333, 0.3938], ["N", 0.3333, 0.6667, 0.3938], ["N", 0.3333, 0.1667, 0.3938], ["N", 0.5, 0.5, 0.3938], ["N", 0.6667, 0.8333, 0.3938], ["N", 0.5, 0.0, 0.3938], ["N", 0.6667, 0.3333, 0.3938], ["N", 0.8333, 0.6667, 0.3938], ["N", 0.8333, 0.1667, 0.3938], ["Ga", 0.0, 0.5, 0.3545], ["Ga", 0.1667, 0.8333, 0.3545], ["Ga", 0.0, 0.0, 0.3545], ["Ga", 0.1667, 0.3333, 0.3545], ["Ga", 0.3333, 0.6667, 0.3545], ["Ga", 0.3333, 0.1667, 0.3545], ["Ga", 0.5, 0.5, 0.3545], ["Ga", 0.6667, 0.8333, 0.3545], ["Ga", 0.5, 0.0, 0.3545], ["Ga", 0.6667, 0.3333, 0.3545], ["Ga", 0.8333, 0.6667, 0.3545], ["Ga", 0.8333, 0.1667, 0.3545], ["N", 0.1667, 0.6667, 0.3417], ["N", 0.3333, 1.0, 0.3417], ["N", 0.1667, 0.1667, 0.3417], ["N", 0.3333, 0.5, 0.3417], ["N", 0.5, 0.8333, 0.3417], ["N", 0.5, 0.3333, 0.3417], ["N", 0.6667, 0.6667, 0.3417], ["N", 0.8333, 1.0, 0.3417], ["N", 0.6667, 0.1667, 0.3417], ["N", 0.8333, 0.5, 0.3417], ["N", 0.0, 0.8333, 0.3417], ["N", 1.0, 0.3333, 0.3417], ["H", 0.3333, 1.0, 0.3212], ["H", 0.1667, 0.1667, 0.3212], ["H", 0.3333, 0.5, 0.3212], ["H", 0.5, 0.8333, 0.3212], ["H", 0.6667, 0.6667, 0.3212], ["H", 0.6667, 0.1667, 0.3212], ["H", 0.8333, 0.5, 0.3212], ["H", 0.0, 0.8333, 0.3212], ["H", 1.0, 0.3333, 0.3212], ["Ga", 0.0012, 0.4967, 0.9969], ["Ga", 0.1744, 0.8322, 0.9999], ["Ga", 0.9993, 0.011, 0.9979], ["Ga", 0.1735, 0.3521, 0.9989], ["Ga", 0.3138, 0.6401, 0.9978], ["Ga", 0.326, 0.1613, 0.9992], ["Ga", 0.5008, 0.493, 0.0005], ["Ga", 0.6618, 0.8284, 0.0014], ["Ga", 0.502, 0.9913, 0.9978], ["Ga", 0.6619, 0.3301, 0.9994], ["Ga", 0.8373, 0.6675, 0.0058], ["Ga", 0.8335, 0.168, 0.0035], ["N", 0.1614, 0.6608, 0.013], ["N", 0.339, 0.9994, 0.0122], ["N", 0.1632, 0.1747, 0.0118], ["N", 0.3446, 0.4998, 0.0149], ["N", 0.4877, 0.8192, 0.0112], ["N", 0.4956, 0.3252, 0.013], ["N", 0.6682, 0.6638, 0.0127], ["N", 0.8286, 0.9956, 0.0136], ["N", 0.6619, 0.1637, 0.0122], ["N", 0.8318, 0.4972, 0.0122], ["N", 0.0051, 0.8404, 0.0097], ["N", 0.0009, 0.336, 0.0136], ["Ga", 0.1662, 0.665, 0.0517], ["Ga", 0.3353, 0.0008, 0.0515], ["Ga", 0.1666, 0.1692, 0.0512], ["Ga", 0.3344, 0.5002, 0.0528], ["Ga", 0.4965, 0.8309, 0.0512], ["Ga", 0.499, 0.3319, 0.0519], ["Ga", 0.6649, 0.6657, 0.0528], ["Ga", 0.8332, 0.9994, 0.0525], ["Ga", 0.6648, 0.1659, 0.0519], ["Ga", 0.8338, 0.4975, 0.0522], ["Ga", 0.0029, 0.8366, 0.052], ["Ga", 0.0017, 0.335, 0.0522], ["N", 0.0, 0.5, 0.065], ["N", 0.1667, 0.8333, 0.065], ["N", 0.0, 0.0, 0.065], ["N", 0.1667, 0.3333, 0.065], ["N", 0.3333, 0.6667, 0.065], ["N", 0.3333, 0.1667, 0.065], ["N", 0.5, 0.5, 0.065], ["N", 0.6667, 0.8333, 0.065], ["N", 0.5, 0.0, 0.065], ["N", 0.6667, 0.3333, 0.065], ["N", 0.8333, 0.6667, 0.065], ["N", 0.8333, 0.1667, 0.065], ["Ga", 0.0, 0.5, 0.1042], ["Ga", 0.1667, 0.8333, 0.1042], ["Ga", 0.0, 0.0, 0.1042], ["Ga", 0.1667, 0.3333, 0.1042], ["Ga", 0.3333, 0.6667, 0.1042], ["Ga", 0.3333, 0.1667, 0.1042], ["Ga", 0.5, 0.5, 0.1042], ["Ga", 0.6667, 0.8333, 0.1042], ["Ga", 0.5, 0.0, 0.1042], ["Ga", 0.6667, 0.3333, 0.1042], ["Ga", 0.8333, 0.6667, 0.1042], ["Ga", 0.8333, 0.1667, 0.1042], ["N", 0.1667, 0.6667, 0.1171], ["N", 0.3333, 1.0, 0.1171], ["N", 0.1667, 0.1667, 0.1171], ["N", 0.3333, 0.5, 0.1171], ["N", 0.5, 0.8333, 0.1171], ["N", 0.5, 0.3333, 0.1171], ["N", 0.6667, 0.6667, 0.1171], ["N", 0.8333, 1.0, 0.1171], ["N", 0.6667, 0.1667, 0.1171], ["N", 0.8333, 0.5, 0.1171], ["N", 0.0, 0.8333, 0.1171], ["N", 1.0, 0.3333, 0.1171], ["Ga", 0.1667, 0.6667, 0.1563], ["Ga", 0.3333, 1.0, 0.1563], ["Ga", 0.1667, 0.1667, 0.1563], ["Ga", 0.3333, 0.5, 0.1563], ["Ga", 0.5, 0.8333, 0.1563], ["Ga", 0.5, 0.3333, 0.1563], ["Ga", 0.6667, 0.6667, 0.1563], ["Ga", 0.8333, 1.0, 0.1563], ["Ga", 0.6667, 0.1667, 0.1563], ["Ga", 0.8333, 0.5, 0.1563], ["Ga", 0.0, 0.8333, 0.1563], ["Ga", 1.0, 0.3333, 0.1563], ["N", 0.0, 0.5, 0.1692], ["N", 0.1667, 0.8333, 0.1692], ["N", 0.0, 0.0, 0.1692], ["N", 0.1667, 0.3333, 0.1692], ["N", 0.3333, 0.6667, 0.1692], ["N", 0.3333, 0.1667, 0.1692], ["N", 0.5, 0.5, 0.1692], ["N", 0.6667, 0.8333, 0.1692], ["N", 0.5, 0.0, 0.1692], ["N", 0.6667, 0.3333, 0.1692], ["N", 0.8333, 0.6667, 0.1692], ["N", 0.8333, 0.1667, 0.1692], ["Ga", 0.0, 0.5, 0.2084], ["Ga", 0.1667, 0.8333, 0.2084], ["Ga", 0.0, 0.0, 0.2084], ["Ga", 0.1667, 0.3333, 0.2084], ["Ga", 0.3333, 0.6667, 0.2084], ["Ga", 0.3333, 0.1667, 0.2084], ["Ga", 0.5, 0.5, 0.2084], ["Ga", 0.6667, 0.8333, 0.2084], ["Ga", 0.5, 0.0, 0.2084], ["Ga", 0.6667, 0.3333, 0.2084], ["Ga", 0.8333, 0.6667, 0.2084], ["Ga", 0.8333, 0.1667, 0.2084], ["N", 0.1667, 0.6667, 0.2213], ["N", 0.3333, 1.0, 0.2213], ["N", 0.1667, 0.1667, 0.2213], ["N", 0.3333, 0.5, 0.2213], ["N", 0.5, 0.8333, 0.2213], ["N", 0.5, 0.3333, 0.2213], ["N", 0.6667, 0.6667, 0.2213], ["N", 0.8333, 1.0, 0.2213], ["N", 0.6667, 0.1667, 0.2213], ["N", 0.8333, 0.5, 0.2213], ["N", 0.0, 0.8333, 0.2213], ["N", 1.0, 0.3333, 0.2213], ["H", 0.3333, 1.0, 0.2417], ["H", 0.1667, 0.1667, 0.2417], ["H", 0.3333, 0.5, 0.2417], ["H", 0.5, 0.8333, 0.2417], ["H", 0.6667, 0.6667, 0.2417], ["H", 0.6667, 0.1667, 0.2417], ["H", 0.8333, 0.5, 0.2417], ["H", 0.0, 0.8333, 0.2417], ["H", 1.0, 0.3333, 0.2417], ["O", 0.8402, 0.6587, 0.5989], ["O", 0.8266, 0.9984, 0.6617], ["O", 0.08, 0.218, 0.8728], ["O", 0.2244, 0.6892, 0.9249], ["O", 0.4887, 0.1957, 0.723], ["O", 0.055, 0.0574, 0.8139], ["Sc", 0.7883, 0.4428, 0.7696], ["P", 0.9067, 0.1231, 0.9477], ["O", 0.2808, 0.9791, 0.7026], ["O", 0.287, 0.9374, 0.9215], ["O", 0.702, 0.1376, 0.64], ["O", 0.012, 0.2341, 0.9296], ["P", 0.0714, 0.0775, 0.8769], ["Sc", 0.3683, 0.7091, 0.8973], ["O", 0.8022, 0.3383, 0.734], ["O", 0.526, 0.4642, 0.602], ["O", 0.0614, 0.4046, 0.8262], ["P", 0.8393, 0.2501, 0.7175], ["O", 0.6985, 0.01, 0.8562], ["O", 0.3238, 0.7195, 0.6868], ["O", 0.5602, 0.9816, 0.9614], ["O", 0.188, 0.7878, 0.7848], ["O", 0.3026, 0.7039, 0.6012], ["O", 0.5649, 0.0125, 0.5979], ["O", 0.5075, 0.8951, 0.7584], ["O", 0.8703, 0.1572, 0.8176], ["O", 0.0445, 0.5215, 0.598], ["O", 0.2136, 0.4901, 0.9712], ["O", 0.0385, 0.7534, 0.934], ["O", 0.5302, 0.8162, 0.9229], ["Sc", 0.1805, 0.7697, 0.697], ["P", 0.3267, 0.1851, 0.6517], ["Sc", 0.6566, 0.9038, 0.7417], ["P", 0.6994, 0.6967, 0.7867], ["O", 0.0227, 0.2996, 0.7796], ["P", 0.8923, 0.6157, 0.6822], ["O", 0.5211, 0.8338, 0.6525], ["O", 0.0601, 0.863, 0.755], ["P", 0.4451, 0.1962, 0.7547], ["O", 0.2645, 0.0405, 0.643], ["O", 0.3815, 0.5638, 0.8408], ["Sc", 0.6694, 0.0346, 0.6764], ["O", 0.3746, 0.0446, 0.7645], ["P", 0.5748, 0.4127, 0.945], ["O", 0.9638, 0.0382, 0.9619], ["O", 0.6274, 0.3064, 0.5985], ["Sc", 0.3972, 0.8923, 0.7879], ["O", 0.8241, 0.1988, 0.5964], ["P", 0.2013, 0.1376, 0.8274], ["O", 0.2661, 0.1139, 0.9653], ["O", 0.2416, 0.5095, 0.8923], ["Sc", 0.194, 0.4048, 0.8547], ["P", 0.6207, 0.9041, 0.9456], ["O", 0.2917, 0.1025, 0.8101], ["Sc", 0.8445, 0.9767, 0.8317], ["O", 0.4686, 0.3008, 0.9262], ["P", 0.4152, 0.1103, 0.6976], ["O", 0.849, 0.3578, 0.7987], ["O", 0.6556, 0.8154, 0.9644], ["Sc", 0.9386, 0.7427, 0.6302], ["O", 0.9322, 0.9604, 0.8666], ["O", 0.2345, 0.2544, 0.6466], ["O", 0.2389, 0.8182, 0.9664], ["O", 0.972, 0.6024, 0.7612], ["P", 0.9458, 0.3057, 0.8076], ["O", 0.7324, 0.7584, 0.6389], ["O", 0.1828, 0.7449, 0.7349], ["Sc", 0.1745, 0.0462, 0.774], ["P", 0.5025, 0.3178, 0.608], ["O", 0.5014, 0.4692, 0.9635], ["P", 0.1936, 0.8019, 0.9366], ["O", 0.7281, 0.0923, 0.7158], ["O", 0.851, 0.5405, 0.6533], ["O", 0.9612, 0.9452, 0.6254], ["O", 0.5196, 0.0941, 0.6811], ["O", 0.3633, 0.2026, 0.5965], ["P", 0.098, 0.7476, 0.7594], ["O", 0.372, 0.2133, 0.682], ["O", 0.8671, 0.2849, 0.6872], ["Sc", 0.5146, 0.6608, 0.6303], ["O", 0.7768, 0.5844, 0.7004], ["P", 0.823, 0.9191, 0.6371], ["O", 0.978, 0.4984, 0.9611], ["O", 0.849, 0.1889, 0.9671], ["O", 0.1283, 0.7838, 0.6008], ["O", 0.0753, 0.3499, 0.6438], ["O", 0.8168, 0.0693, 0.7633], ["Sc", 0.0978, 0.4552, 0.9281], ["P", 0.9664, 0.1775, 0.7584], ["O", 0.0634, 0.1225, 0.7554], ["O", 0.1434, 0.279, 0.6008], ["O", 0.6922, 0.531, 0.9292], ["O", 0.3747, 0.6987, 0.8003], ["O", 0.4791, 0.294, 0.6391], ["P", 0.7048, 0.0835, 0.6128], ["O", 0.1275, 0.6459, 0.6406], ["P", 0.459, 0.661, 0.8181], ["O", 0.5801, 0.8004, 0.8318], ["Sc", 0.8853, 0.545, 0.9327], ["O", 0.5473, 0.6102, 0.802], ["O", 0.7676, 0.0135, 0.9317], ["O", 0.4677, 0.6104, 0.6714], ["Sc", 0.9716, 0.4416, 0.6594], ["O", 0.9751, 0.2545, 0.7301], ["O", 0.5029, 0.9765, 0.8234], ["O", 0.2551, 0.2921, 0.8308], ["P", 0.5528, 0.9203, 0.8459], ["O", 0.3294, 0.2309, 0.7548], ["O", 0.9981, 0.7708, 0.6743], ["Sc", 0.2867, 0.1172, 0.9281], ["O", 0.4377, 0.8422, 0.8667], ["O", 0.7948, 0.8167, 0.8052], ["P", 0.1549, 0.6629, 0.6108], ["O", 0.7389, 0.586, 0.7834], ["O", 0.6747, 0.7496, 0.7604], ["P", 0.1927, 0.3497, 0.6284], ["O", 0.955, 0.464, 0.9086], ["O", 0.0015, 0.5673, 0.6914], ["O", 0.1164, 0.0604, 0.9045], ["O", 0.7454, 0.9609, 0.6138], ["O", 0.5323, 0.6955, 0.5891], ["O", 0.3206, 0.4903, 0.6251], ["O", 0.1879, 0.0753, 0.857], ["P", 0.4675, 0.743, 0.6792], ["O", 0.5779, 0.8399, 0.7], ["O", 0.5817, 0.2952, 0.7673], ["O", 0.6502, 0.3502, 0.9624]]}, "structure_after_r2scan": {"lattice_angstrom": [[9.567, 5.524, 0.0], [-9.567, 5.524, 0.0], [0.0, 0.0, 49.841]], "sites_fractional": [["Ga", 0.0068, 0.5045, 0.5616], ["Ga", 0.169, 0.8327, 0.5623], ["Ga", 0.9976, 0.9988, 0.5578], ["Ga", 0.1654, 0.3329, 0.5648], ["Ga", 0.3526, 0.6759, 0.5673], ["Ga", 0.337, 0.1726, 0.5598], ["Ga", 0.5061, 0.5162, 0.5661], ["Ga", 0.6523, 0.8206, 0.5645], ["Ga", 0.5082, 0.0066, 0.5624], ["Ga", 0.665, 0.3353, 0.5622], ["Ga", 0.8357, 0.6671, 0.5662], ["Ga", 0.8335, 0.1729, 0.5616], ["N", 0.1763, 0.6708, 0.5499], ["N", 0.3362, 0.0021, 0.5511], ["N", 0.1644, 0.1672, 0.55], ["N", 0.3314, 0.4991, 0.5524], ["N", 0.501, 0.8409, 0.5489], ["N", 0.5025, 0.3416, 0.5489], ["N", 0.6747, 0.6688, 0.5501], ["N", 0.8271, 0.9969, 0.5524], ["N", 0.6683, 0.1727, 0.5486], ["N", 0.8361, 0.5012, 0.5512], ["N", 0.0026, 0.8346, 0.5503], ["N", 0.0031, 0.3347, 0.5501], ["Ga", 0.1695, 0.6673, 0.5113], ["Ga", 0.3342, 0.9995, 0.5111], ["Ga", 0.1674, 0.1685, 0.5102], ["Ga", 0.3339, 0.5008, 0.5124], ["Ga", 0.4989, 0.8332, 0.5108], ["Ga", 0.5017, 0.3363, 0.5107], ["Ga", 0.6675, 0.6659, 0.5115], ["Ga", 0.8298, 0.9984, 0.511], ["Ga", 0.6659, 0.1676, 0.5103], ["Ga", 0.8333, 0.5003, 0.5116], ["Ga", 0.9996, 0.8312, 0.5107], ["Ga", 0.0012, 0.3343, 0.5109], ["N", 0.0, 0.5, 0.498], ["N", 0.1667, 0.8333, 0.498], ["N", 0.0, 0.0, 0.498], ["N", 0.1667, 0.3333, 0.498], ["N", 0.3333, 0.6667, 0.498], ["N", 0.3333, 0.1667, 0.498], ["N", 0.5, 0.5, 0.498], ["N", 0.6667, 0.8333, 0.498], ["N", 0.5, 0.0, 0.498], ["N", 0.6667, 0.3333, 0.498], ["N", 0.8333, 0.6667, 0.498], ["N", 0.8333, 0.1667, 0.498], ["Ga", 0.0, 0.5, 0.4587], ["Ga", 0.1667, 0.8333, 0.4587], ["Ga", 0.0, 0.0, 0.4587], ["Ga", 0.1667, 0.3333, 0.4587], ["Ga", 0.3333, 0.6667, 0.4587], ["Ga", 0.3333, 0.1667, 0.4587], ["Ga", 0.5, 0.5, 0.4587], ["Ga", 0.6667, 0.8333, 0.4587], ["Ga", 0.5, 0.0, 0.4587], ["Ga", 0.6667, 0.3333, 0.4587], ["Ga", 0.8333, 0.6667, 0.4587], ["Ga", 0.8333, 0.1667, 0.4587], ["N", 0.1667, 0.6667, 0.4459], ["N", 0.3333, 1.0, 0.4459], ["N", 0.1667, 0.1667, 0.4459], ["N", 0.3333, 0.5, 0.4459], ["N", 0.5, 0.8333, 0.4459], ["N", 0.5, 0.3333, 0.4459], ["N", 0.6667, 0.6667, 0.4459], ["N", 0.8333, 1.0, 0.4459], ["N", 0.6667, 0.1667, 0.4459], ["N", 0.8333, 0.5, 0.4459], ["N", 0.0, 0.8333, 0.4459], ["N", 1.0, 0.3333, 0.4459], ["Ga", 0.1667, 0.6667, 0.4066], ["Ga", 0.3333, 1.0, 0.4066], ["Ga", 0.1667, 0.1667, 0.4066], ["Ga", 0.3333, 0.5, 0.4066], ["Ga", 0.5, 0.8333, 0.4066], ["Ga", 0.5, 0.3333, 0.4066], ["Ga", 0.6667, 0.6667, 0.4066], ["Ga", 0.8333, 1.0, 0.4066], ["Ga", 0.6667, 0.1667, 0.4066], ["Ga", 0.8333, 0.5, 0.4066], ["Ga", 0.0, 0.8333, 0.4066], ["Ga", 1.0, 0.3333, 0.4066], ["N", 0.0, 0.5, 0.3938], ["N", 0.1667, 0.8333, 0.3938], ["N", 0.0, 0.0, 0.3938], ["N", 0.1667, 0.3333, 0.3938], ["N", 0.3333, 0.6667, 0.3938], ["N", 0.3333, 0.1667, 0.3938], ["N", 0.5, 0.5, 0.3938], ["N", 0.6667, 0.8333, 0.3938], ["N", 0.5, 0.0, 0.3938], ["N", 0.6667, 0.3333, 0.3938], ["N", 0.8333, 0.6667, 0.3938], ["N", 0.8333, 0.1667, 0.3938], ["Ga", 0.0, 0.5, 0.3545], ["Ga", 0.1667, 0.8333, 0.3545], ["Ga", 0.0, 0.0, 0.3545], ["Ga", 0.1667, 0.3333, 0.3545], ["Ga", 0.3333, 0.6667, 0.3545], ["Ga", 0.3333, 0.1667, 0.3545], ["Ga", 0.5, 0.5, 0.3545], ["Ga", 0.6667, 0.8333, 0.3545], ["Ga", 0.5, 0.0, 0.3545], ["Ga", 0.6667, 0.3333, 0.3545], ["Ga", 0.8333, 0.6667, 0.3545], ["Ga", 0.8333, 0.1667, 0.3545], ["N", 0.1667, 0.6667, 0.3417], ["N", 0.3333, 1.0, 0.3417], ["N", 0.1667, 0.1667, 0.3417], ["N", 0.3333, 0.5, 0.3417], ["N", 0.5, 0.8333, 0.3417], ["N", 0.5, 0.3333, 0.3417], ["N", 0.6667, 0.6667, 0.3417], ["N", 0.8333, 1.0, 0.3417], ["N", 0.6667, 0.1667, 0.3417], ["N", 0.8333, 0.5, 0.3417], ["N", 0.0, 0.8333, 0.3417], ["N", 1.0, 0.3333, 0.3417], ["H", 0.3333, 1.0, 0.3212], ["H", 0.1667, 0.1667, 0.3212], ["H", 0.3333, 0.5, 0.3212], ["H", 0.5, 0.8333, 0.3212], ["H", 0.6667, 0.6667, 0.3212], ["H", 0.6667, 0.1667, 0.3212], ["H", 0.8333, 0.5, 0.3212], ["H", 0.0, 0.8333, 0.3212], ["H", 1.0, 0.3333, 0.3212], ["Ga", 0.999, 0.4966, 0.9966], ["Ga", 0.1752, 0.832, 0.9995], ["Ga", 0.999, 0.0106, 0.9979], ["Ga", 0.1719, 0.3516, 0.9989], ["Ga", 0.3121, 0.6406, 0.9977], ["Ga", 0.326, 0.1615, 0.9988], ["Ga", 0.4992, 0.4918, 0.0008], ["Ga", 0.6615, 0.8277, 0.0015], ["Ga", 0.5013, 0.99, 0.9973], ["Ga", 0.6578, 0.3265, 0.9999], ["Ga", 0.8359, 0.6658, 0.0052], ["Ga", 0.8329, 0.1673, 0.0033], ["N", 0.1599, 0.6605, 0.0131], ["N", 0.3389, 0.9994, 0.0121], ["N", 0.1627, 0.1743, 0.0117], ["N", 0.3429, 0.4999, 0.0148], ["N", 0.4876, 0.8189, 0.0113], ["N", 0.4934, 0.3247, 0.0137], ["N", 0.6674, 0.6631, 0.0128], ["N", 0.8285, 0.9954, 0.0136], ["N", 0.6612, 0.1615, 0.0124], ["N", 0.8286, 0.4949, 0.0122], ["N", 0.0048, 0.8394, 0.0096], ["N", 0.9995, 0.336, 0.0135], ["Ga", 0.1659, 0.665, 0.0516], ["Ga", 0.3356, 0.001, 0.0512], ["Ga", 0.1668, 0.1693, 0.051], ["Ga", 0.3343, 0.5003, 0.0526], ["Ga", 0.4962, 0.8308, 0.051], ["Ga", 0.4984, 0.3317, 0.0521], ["Ga", 0.665, 0.6657, 0.0526], ["Ga", 0.8332, 0.9995, 0.0523], ["Ga", 0.6646, 0.1654, 0.0517], ["Ga", 0.8334, 0.4973, 0.0519], ["Ga", 0.0029, 0.8364, 0.0517], ["Ga", 0.0015, 0.3351, 0.052], ["N", 0.0, 0.5, 0.065], ["N", 0.1667, 0.8333, 0.065], ["N", 0.0, 0.0, 0.065], ["N", 0.1667, 0.3333, 0.065], ["N", 0.3333, 0.6667, 0.065], ["N", 0.3333, 0.1667, 0.065], ["N", 0.5, 0.5, 0.065], ["N", 0.6667, 0.8333, 0.065], ["N", 0.5, 0.0, 0.065], ["N", 0.6667, 0.3333, 0.065], ["N", 0.8333, 0.6667, 0.065], ["N", 0.8333, 0.1667, 0.065], ["Ga", 0.0, 0.5, 0.1042], ["Ga", 0.1667, 0.8333, 0.1042], ["Ga", 0.0, 0.0, 0.1042], ["Ga", 0.1667, 0.3333, 0.1042], ["Ga", 0.3333, 0.6667, 0.1042], ["Ga", 0.3333, 0.1667, 0.1042], ["Ga", 0.5, 0.5, 0.1042], ["Ga", 0.6667, 0.8333, 0.1042], ["Ga", 0.5, 0.0, 0.1042], ["Ga", 0.6667, 0.3333, 0.1042], ["Ga", 0.8333, 0.6667, 0.1042], ["Ga", 0.8333, 0.1667, 0.1042], ["N", 0.1667, 0.6667, 0.1171], ["N", 0.3333, 1.0, 0.1171], ["N", 0.1667, 0.1667, 0.1171], ["N", 0.3333, 0.5, 0.1171], ["N", 0.5, 0.8333, 0.1171], ["N", 0.5, 0.3333, 0.1171], ["N", 0.6667, 0.6667, 0.1171], ["N", 0.8333, 1.0, 0.1171], ["N", 0.6667, 0.1667, 0.1171], ["N", 0.8333, 0.5, 0.1171], ["N", 0.0, 0.8333, 0.1171], ["N", 1.0, 0.3333, 0.1171], ["Ga", 0.1667, 0.6667, 0.1563], ["Ga", 0.3333, 1.0, 0.1563], ["Ga", 0.1667, 0.1667, 0.1563], ["Ga", 0.3333, 0.5, 0.1563], ["Ga", 0.5, 0.8333, 0.1563], ["Ga", 0.5, 0.3333, 0.1563], ["Ga", 0.6667, 0.6667, 0.1563], ["Ga", 0.8333, 1.0, 0.1563], ["Ga", 0.6667, 0.1667, 0.1563], ["Ga", 0.8333, 0.5, 0.1563], ["Ga", 0.0, 0.8333, 0.1563], ["Ga", 1.0, 0.3333, 0.1563], ["N", 0.0, 0.5, 0.1692], ["N", 0.1667, 0.8333, 0.1692], ["N", 0.0, 0.0, 0.1692], ["N", 0.1667, 0.3333, 0.1692], ["N", 0.3333, 0.6667, 0.1692], ["N", 0.3333, 0.1667, 0.1692], ["N", 0.5, 0.5, 0.1692], ["N", 0.6667, 0.8333, 0.1692], ["N", 0.5, 0.0, 0.1692], ["N", 0.6667, 0.3333, 0.1692], ["N", 0.8333, 0.6667, 0.1692], ["N", 0.8333, 0.1667, 0.1692], ["Ga", 0.0, 0.5, 0.2084], ["Ga", 0.1667, 0.8333, 0.2084], ["Ga", 0.0, 0.0, 0.2084], ["Ga", 0.1667, 0.3333, 0.2084], ["Ga", 0.3333, 0.6667, 0.2084], ["Ga", 0.3333, 0.1667, 0.2084], ["Ga", 0.5, 0.5, 0.2084], ["Ga", 0.6667, 0.8333, 0.2084], ["Ga", 0.5, 0.0, 0.2084], ["Ga", 0.6667, 0.3333, 0.2084], ["Ga", 0.8333, 0.6667, 0.2084], ["Ga", 0.8333, 0.1667, 0.2084], ["N", 0.1667, 0.6667, 0.2213], ["N", 0.3333, 1.0, 0.2213], ["N", 0.1667, 0.1667, 0.2213], ["N", 0.3333, 0.5, 0.2213], ["N", 0.5, 0.8333, 0.2213], ["N", 0.5, 0.3333, 0.2213], ["N", 0.6667, 0.6667, 0.2213], ["N", 0.8333, 1.0, 0.2213], ["N", 0.6667, 0.1667, 0.2213], ["N", 0.8333, 0.5, 0.2213], ["N", 0.0, 0.8333, 0.2213], ["N", 1.0, 0.3333, 0.2213], ["H", 0.3333, 1.0, 0.2417], ["H", 0.1667, 0.1667, 0.2417], ["H", 0.3333, 0.5, 0.2417], ["H", 0.5, 0.8333, 0.2417], ["H", 0.6667, 0.6667, 0.2417], ["H", 0.6667, 0.1667, 0.2417], ["H", 0.8333, 0.5, 0.2417], ["H", 0.0, 0.8333, 0.2417], ["H", 1.0, 0.3333, 0.2417], ["O", 0.8524, 0.68, 0.6018], ["O", 0.7883, 0.9895, 0.6664], ["O", 0.0768, 0.2141, 0.8726], ["O", 0.2358, 0.6942, 0.9246], ["O", 0.4681, 0.236, 0.725], ["O", 0.0611, 0.0636, 0.8133], ["Sc", 0.7765, 0.4472, 0.7725], ["P", 0.908, 0.1232, 0.9475], ["O", 0.2683, 0.0086, 0.7079], ["O", 0.3051, 0.947, 0.9228], ["O", 0.688, 0.1443, 0.6409], ["O", 0.0133, 0.2336, 0.9295], ["P", 0.0677, 0.0734, 0.8766], ["Sc", 0.3744, 0.7029, 0.8966], ["O", 0.8062, 0.3523, 0.7377], ["O", 0.5204, 0.4594, 0.6007], ["O", 0.0573, 0.3955, 0.8265], ["P", 0.832, 0.2596, 0.7198], ["O", 0.703, 0.0192, 0.8592], ["O", 0.2812, 0.7671, 0.689], ["O", 0.5626, 0.977, 0.9613], ["O", 0.1682, 0.8381, 0.7884], ["O", 0.2988, 0.6995, 0.6044], ["O", 0.5575, 0.0123, 0.5985], ["O", 0.5111, 0.9257, 0.7683], ["O", 0.8599, 0.1525, 0.8175], ["O", 0.0415, 0.5307, 0.5982], ["O", 0.2075, 0.4887, 0.9714], ["O", 0.0552, 0.7661, 0.9336], ["O", 0.5343, 0.8096, 0.923], ["Sc", 0.145, 0.7999, 0.7095], ["P", 0.3085, 0.1868, 0.652], ["Sc", 0.6295, 0.9151, 0.7442], ["P", 0.6763, 0.7023, 0.7865], ["O", 0.0162, 0.2922, 0.7799], ["P", 0.8737, 0.6211, 0.6859], ["O", 0.4848, 0.8663, 0.6555], ["O", 0.0574, 0.8539, 0.7473], ["P", 0.4317, 0.2128, 0.7572], ["O", 0.2477, 0.0397, 0.6451], ["O", 0.3741, 0.5828, 0.8429], ["Sc", 0.6429, 0.0466, 0.6783], ["O", 0.3628, 0.0549, 0.7625], ["P", 0.5676, 0.4011, 0.9463], ["O", 0.9653, 0.0395, 0.9621], ["O", 0.6158, 0.2988, 0.5994], ["Sc", 0.3886, 0.9299, 0.7941], ["O", 0.8154, 0.201, 0.5973], ["P", 0.2055, 0.1375, 0.8276], ["O", 0.266, 0.1145, 0.9649], ["O", 0.243, 0.5027, 0.8934], ["Sc", 0.1938, 0.4016, 0.8547], ["P", 0.624, 0.9008, 0.9454], ["O", 0.2955, 0.0972, 0.8114], ["Sc", 0.8345, 0.9757, 0.8325], ["O", 0.4632, 0.3058, 0.9253], ["P", 0.3998, 0.1381, 0.7005], ["O", 0.8464, 0.3583, 0.7993], ["O", 0.6614, 0.8151, 0.9646], ["Sc", 0.9568, 0.7535, 0.6341], ["O", 0.9282, 0.9563, 0.8664], ["O", 0.2101, 0.2479, 0.6459], ["O", 0.2474, 0.8167, 0.9668], ["O", 0.9645, 0.615, 0.7703], ["P", 0.9402, 0.3012, 0.8075], ["O", 0.6695, 0.7531, 0.6425], ["O", 0.1863, 0.7299, 0.7436], ["Sc", 0.1628, 0.0365, 0.7747], ["P", 0.4908, 0.3136, 0.6079], ["O", 0.4975, 0.4646, 0.9642], ["P", 0.2087, 0.8086, 0.9366], ["O", 0.7106, 0.1067, 0.7178], ["O", 0.8496, 0.5492, 0.6568], ["O", 0.9235, 0.9207, 0.6342], ["O", 0.5066, 0.1215, 0.6851], ["O", 0.352, 0.1973, 0.5964], ["P", 0.0915, 0.752, 0.7632], ["O", 0.3508, 0.2276, 0.6822], ["O", 0.8652, 0.303, 0.6901], ["Sc", 0.4682, 0.6889, 0.6321], ["O", 0.7517, 0.5776, 0.7029], ["P", 0.7846, 0.9058, 0.6423], ["O", 0.9708, 0.507, 0.9613], ["O", 0.8512, 0.1895, 0.9671], ["O", 0.1393, 0.7972, 0.5997], ["O", 0.0763, 0.3732, 0.6446], ["O", 0.806, 0.0668, 0.7639], ["Sc", 0.1047, 0.4552, 0.9271], ["P", 0.9559, 0.17, 0.7585], ["O", 0.0478, 0.1087, 0.7551], ["O", 0.1279, 0.2869, 0.6011], ["O", 0.6994, 0.52, 0.9339], ["O", 0.3523, 0.7269, 0.806], ["O", 0.4607, 0.292, 0.639], ["P", 0.6961, 0.088, 0.6142], ["O", 0.1125, 0.6631, 0.6404], ["P", 0.4439, 0.683, 0.8198], ["O", 0.5739, 0.8188, 0.8327], ["Sc", 0.9003, 0.5604, 0.9304], ["O", 0.5215, 0.6288, 0.8014], ["O", 0.7698, 0.0124, 0.9316], ["O", 0.3934, 0.6316, 0.6719], ["Sc", 0.9812, 0.4673, 0.6649], ["O", 0.9638, 0.2506, 0.7309], ["O", 0.5058, 0.0055, 0.8288], ["O", 0.2636, 0.2927, 0.8321], ["P", 0.5557, 0.9391, 0.8491], ["O", 0.3168, 0.245, 0.7625], ["O", 0.9708, 0.7789, 0.6787], ["Sc", 0.2857, 0.1177, 0.9275], ["O", 0.4429, 0.8569, 0.8701], ["O", 0.7786, 0.8168, 0.8054], ["P", 0.1499, 0.6705, 0.611], ["O", 0.7055, 0.5839, 0.7833], ["O", 0.6567, 0.7601, 0.7603], ["P", 0.1832, 0.3562, 0.6288], ["O", 0.9664, 0.4699, 0.908], ["O", 0.9899, 0.5863, 0.6969], ["O", 0.1119, 0.0556, 0.9043], ["O", 0.7382, 0.9686, 0.6167], ["O", 0.5204, 0.6989, 0.5896], ["O", 0.3223, 0.4855, 0.6254], ["O", 0.1845, 0.0711, 0.8571], ["P", 0.4163, 0.7723, 0.6814], ["O", 0.5304, 0.854, 0.703], ["O", 0.571, 0.2973, 0.7703], ["O", 0.6125, 0.3127, 0.964]]}, "definitions": "The barrier for holes is the channel's valence edge less the insulator's, and that for electrons is the insulator's conduction edge less the channel's. By our own rule, the glass's valence edge passes over one filled level for every 20 anions, which in oxides usually puts it 0.2 to 0.7 eV under the highest, and with nitrogen can put it further. Its conduction edge passes over up to as many empty levels that are spread over fewer than ten atoms.", "run_times": ["r²SCAN and HSE06 on the channel's crystal (4 atoms): 11 s on 16 vCPUs (Intel Xeon).", "melt, quench and vibrations of the glass with PET-MAD, 6 runs (112 atoms): 1,567 to 2,233 s each on 4 vCPUs (AMD EPYC, Intel Xeon).", "r²SCAN relaxation of the glass in the DFT code, 6 runs (112 atoms): 344 to 1,344 s each on 16 vCPUs (Intel Xeon).", "levels of the glass in the DFT code, once with HSE06 and twice with dielectric-dependent PBE0, 6 runs (112 atoms): 433 to 582 s each on 16 vCPUs (Intel Xeon).", "melt and quench of the insulator on the channel with PET-MAD, 10 runs (295 atoms): 1,444 to 1,833 s each on 16 vCPUs (AMD EPYC).", "r²SCAN relaxation of the stack in the DFT code, 10 runs (385 atoms): 438 to 1,100 s each on 16 vCPUs (Intel Xeon)."]}